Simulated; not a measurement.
{"formula": "Ti6Ir7Al16", "space_group": "Fm-3m", "property": "shifts of the vibrations at Γ with pressure", "method": {"name": "harmonic modes at Γ, from force constants by perturbation theory in r²SCAN, in cells with 2% less and more volume, with the shape and atoms relaxed", "program": "The DFT code, with our own scripts for the modes and their slopes", "known_error": "In our only test on a metal, Sb, the slope was nearly twice the measured one, while in 14 insulators without moments, half of 62 measured slopes, all under 10 cm⁻¹ per GPa, were met within 0.4."}, "notes": ["A Grüneisen parameter is −d ln ν/d ln V, and a slope is that times the frequency over the bulk modulus, both at zero pressure and 0 K.", "A line whose frequency is imaginary or zero is given no shift.", "In our tests, two codes' Grüneisen parameters differed by up to 0.15 for lines above 170 cm⁻¹, and mostly by up to 0.4 for those from 90 to 150, and none under 90 was compared. For a line near 90 cm⁻¹ that pressure softens fast, they were −5.9 and −4.4.", "A negative frequency is an imaginary one.", "The k-points can move a metal's low modes far: in our tests a denser mesh raised one by half in one metal, and made a large imaginary one real in another.", "The values leave out spin–orbit coupling."], "caution": "Some of these results are doubtful; see the notes after them.", "values": {"highest_mode_slope_cm-1_per_GPa": null, "highest_mode_gruneisen_parameter": null, "least_gruneisen_parameter_of_modes_from_50_cm-1": null, "modes": [{"frequency_cm-1": -84, "symmetry": "Eg", "allowed_in": "Raman", "gruneisen_parameter": null, "slope_cm-1_per_GPa": null, "kinetic_energy_and_motion": "Ti 100%"}, {"frequency_cm-1": 67, "symmetry": "T2u", "allowed_in": "neither Raman nor infrared", "gruneisen_parameter": null, "slope_cm-1_per_GPa": null, "kinetic_energy_and_motion": "Ir 85%"}, {"frequency_cm-1": 89, "symmetry": "T1u", "allowed_in": "infrared", "gruneisen_parameter": null, "slope_cm-1_per_GPa": null, "kinetic_energy_and_motion": "Ir 76%, Ti 19%"}, {"frequency_cm-1": 102, "symmetry": "T2u", "allowed_in": "neither Raman nor infrared", "gruneisen_parameter": null, "slope_cm-1_per_GPa": null, "kinetic_energy_and_motion": "Ir 94%"}, {"frequency_cm-1": 116, "symmetry": "Eu", "allowed_in": "neither Raman nor infrared", "gruneisen_parameter": null, "slope_cm-1_per_GPa": null, "kinetic_energy_and_motion": "Ir 92%"}, {"frequency_cm-1": 133, "symmetry": "T1u", "allowed_in": "infrared", "gruneisen_parameter": null, "slope_cm-1_per_GPa": null, "kinetic_energy_and_motion": "Ir 61%, Ti 37%"}, {"frequency_cm-1": 148, "symmetry": "T1u", "allowed_in": "infrared", "gruneisen_parameter": null, "slope_cm-1_per_GPa": null, "kinetic_energy_and_motion": "Ir 62%, Ti 36%"}, {"frequency_cm-1": 154, "symmetry": "T1u", "allowed_in": "infrared", "gruneisen_parameter": null, "slope_cm-1_per_GPa": null, "kinetic_energy_and_motion": "Ir 85%"}, {"frequency_cm-1": 159, "symmetry": "A1g", "allowed_in": "Raman", "gruneisen_parameter": null, "slope_cm-1_per_GPa": null, "kinetic_energy_and_motion": "Ti 97%"}, {"frequency_cm-1": 164, "symmetry": "T2g", "allowed_in": "Raman", "gruneisen_parameter": null, "slope_cm-1_per_GPa": null, "kinetic_energy_and_motion": "Ti 61%, Al 39%"}, {"frequency_cm-1": 172, "symmetry": "T1u", "allowed_in": "infrared", "gruneisen_parameter": null, "slope_cm-1_per_GPa": null, "kinetic_energy_and_motion": "Ti 46%, Ir 32%, Al 23%"}, {"frequency_cm-1": 172, "symmetry": "A2u", "allowed_in": "neither Raman nor infrared", "gruneisen_parameter": null, "slope_cm-1_per_GPa": null, "kinetic_energy_and_motion": "Ir 97%"}, {"frequency_cm-1": 212, "symmetry": "Eu", "allowed_in": "neither Raman nor infrared", "gruneisen_parameter": null, "slope_cm-1_per_GPa": null, "kinetic_energy_and_motion": "Al 100%"}, {"frequency_cm-1": 216, "symmetry": "T1g", "allowed_in": "neither Raman nor infrared", "gruneisen_parameter": null, "slope_cm-1_per_GPa": null, "kinetic_energy_and_motion": "Al 55%, Ti 45%"}, {"frequency_cm-1": 227, "symmetry": "T2u", "allowed_in": "neither Raman nor infrared", "gruneisen_parameter": null, "slope_cm-1_per_GPa": null, "kinetic_energy_and_motion": "Ti 81%"}, {"frequency_cm-1": 233, "symmetry": "T1g", "allowed_in": "neither Raman nor infrared", "gruneisen_parameter": null, "slope_cm-1_per_GPa": null, "kinetic_energy_and_motion": "Al 53%, Ti 47%"}, {"frequency_cm-1": 250, "symmetry": "T1u", "allowed_in": "infrared", "gruneisen_parameter": null, "slope_cm-1_per_GPa": null, "kinetic_energy_and_motion": "Al 87%"}, {"frequency_cm-1": 256, "symmetry": "A2u", "allowed_in": "neither Raman nor infrared", "gruneisen_parameter": null, "slope_cm-1_per_GPa": null, "kinetic_energy_and_motion": "Al 97%"}, {"frequency_cm-1": 261, "symmetry": "T2g", "allowed_in": "Raman", "gruneisen_parameter": null, "slope_cm-1_per_GPa": null, "kinetic_energy_and_motion": "Al 86%"}, {"frequency_cm-1": 268, "symmetry": "T2u", "allowed_in": "neither Raman nor infrared", "gruneisen_parameter": null, "slope_cm-1_per_GPa": null, "kinetic_energy_and_motion": "Al 93%"}, {"frequency_cm-1": 268, "symmetry": "A1g", "allowed_in": "Raman", "gruneisen_parameter": null, "slope_cm-1_per_GPa": null, "kinetic_energy_and_motion": "Al 97%"}, {"frequency_cm-1": 277, "symmetry": "Eg", "allowed_in": "Raman", "gruneisen_parameter": null, "slope_cm-1_per_GPa": null, "kinetic_energy_and_motion": "Al 100%"}, {"frequency_cm-1": 305, "symmetry": "T2g", "allowed_in": "Raman", "gruneisen_parameter": null, "slope_cm-1_per_GPa": null, "kinetic_energy_and_motion": "Al 92%"}, {"frequency_cm-1": 307, "symmetry": "T1u", "allowed_in": "infrared", "gruneisen_parameter": null, "slope_cm-1_per_GPa": null, "kinetic_energy_and_motion": "Al 80%"}, {"frequency_cm-1": 322, "symmetry": "T2g", "allowed_in": "Raman", "gruneisen_parameter": null, "slope_cm-1_per_GPa": null, "kinetic_energy_and_motion": "Al 85%, Ti 15%"}, {"frequency_cm-1": 332, "symmetry": "T1u", "allowed_in": "infrared", "gruneisen_parameter": null, "slope_cm-1_per_GPa": null, "kinetic_energy_and_motion": "Al 80%, Ti 17%"}, {"frequency_cm-1": 340, "symmetry": "A2u", "allowed_in": "neither Raman nor infrared", "gruneisen_parameter": null, "slope_cm-1_per_GPa": null, "kinetic_energy_and_motion": "Al 100%"}, {"frequency_cm-1": 387, "symmetry": "A1g", "allowed_in": "Raman", "gruneisen_parameter": null, "slope_cm-1_per_GPa": null, "kinetic_energy_and_motion": "Al 100%"}, {"frequency_cm-1": 389, "symmetry": "Eu", "allowed_in": "neither Raman nor infrared", "gruneisen_parameter": null, "slope_cm-1_per_GPa": null, "kinetic_energy_and_motion": "Al 92%"}, {"frequency_cm-1": 392, "symmetry": "T1g", "allowed_in": "neither Raman nor infrared", "gruneisen_parameter": null, "slope_cm-1_per_GPa": null, "kinetic_energy_and_motion": "Al 92%"}, {"frequency_cm-1": 404, "symmetry": "T2u", "allowed_in": "neither Raman nor infrared", "gruneisen_parameter": null, "slope_cm-1_per_GPa": null, "kinetic_energy_and_motion": "Al 84%"}, {"frequency_cm-1": 407, "symmetry": "Eg", "allowed_in": "Raman", "gruneisen_parameter": null, "slope_cm-1_per_GPa": null, "kinetic_energy_and_motion": "Al 100%"}, {"frequency_cm-1": 409, "symmetry": "T1u", "allowed_in": "infrared", "gruneisen_parameter": null, "slope_cm-1_per_GPa": null, "kinetic_energy_and_motion": "Al 94%"}, {"frequency_cm-1": 412, "symmetry": "T2g", "allowed_in": "Raman", "gruneisen_parameter": null, "slope_cm-1_per_GPa": null, "kinetic_energy_and_motion": "Al 98%"}], "bulk_modulus_GPa": 166}, "structure": {"cell": {"a": 12.08}, "sites": [["Ti", "24e", 0.3226, 0, 0], ["Ir", "4a", 0, 0, 0], ["Ir", "24d", 0, 0.25, 0.25], ["Al", "32f", 0.1203, 0.1203, 0.1203], ["Al", "32f", 0.3417, 0.3417, 0.3417]], "relaxed_in": "r²SCAN", "starting_structure": "a calculated one from the Materials Project"}, "ground_state": {"method": "r²SCAN", "program": "dft", "energy_above_hull_meV_per_atom": 33, "magnetic_order": "none"}, "notes_on_the_results": {"notes": ["In frozen waves, with the same functional and other k-points, the mode nearest to the one at 84i cm⁻¹ lies at 71i, so that frequency is doubtful.", "If it's really a metal, free electrons largely hide the infrared lines.", "An imaginary frequency means that in r²SCAN the crystal would distort along that vibration. Moving the atoms along the vibration at 84i cm⁻¹ would lower the space group to I4/mmm, or further, depending on how its components are combined.", "No shift counts as a value, since the structure is unstable as calculated.", "Its harmonic spectrum, by frozen waves, has a mode of 90i cm⁻¹ at X, so the crystal may distort at 0 K, and all of this is for the undistorted structure."]}, "run_times": {"this_property": ["r²SCAN relaxation in a fixed cell, 3 runs (29 atoms, 6×6×6 k-mesh): from 17 s (3 steps) to 31 s (4 steps) on 16 vCPUs, summing to 71 s.", "r²SCAN DFPT Γ-point phonons with their ground state, 3 runs (29 atoms, 6×6×6 k-mesh): 42 to 49 min each on 16 vCPUs (AMD EPYC), summing to 2.2 h.", "Together these used 36 vCPU-hours."]}}